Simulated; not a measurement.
{"formula": "Ag4P2S7", "space_group": "C2/c", "property": "point defect", "of": {"defect": "interstitial Ag"}, "method": {"name": "HSE06 supercell at one k-point, with the atoms held where r²SCAN left them after a search in PBEsol, and corrected for its size", "program": "VASP 6.6.1, with our DFT code for the band gap and the permittivities, and pydefect 0.10.1 for the correction"}, "notes": ["Charges from +3 to −1 were calculated, in a supercell of 78 atoms whose images lie 10.9 Å apart. There, at one mean-value k-point, away from Γ, VASP relaxed ten defect structures with PBEsol, and then, with r²SCAN, the best at each charge that the defect held. A relaxation stops, often at its first step in the second functional, once it is predicted to gain under 4 meV more in the first or 8 meV in the second, and that gain is counted. One that runs out of steps may have up to 50 meV left. The size correction (after Kumagai and Oba) uses a static permittivity of 8.6 to 11.7 by axis.", "Where Ag has a partly filled d or f shell, its levels are less sure, since its structures and spins come from semilocal functionals, and a hybrid too can misplace such a shell.", "Only its likeliest places were calculated, so a lower one may have been missed. Only the nearest neighbours are listed, so longer bonds may be left out.", "The remaining notes are on the crystal's structure and ground state.", "r²SCAN puts Cu's and Ag's filled d levels too high, so such a compound's gap is typically 0.6 to 1.1 eV too narrow, and can close."], "caution": "Some of these results are doubtful; see the notes after them.", "values": {"host_band_gap_eV": 2.9, "stable_charges": [1, -1], "transition_levels": [{"charges": "+1/-1", "above_valence_band_eV": 1.81, "below_conduction_band_eV": 1.09}]}, "structure": {"cell": {"a": 10.881, "b": 6.547, "c": 16.333, "beta": 106.73}, "sites": [["Ag", "8f", 0.0394, 0.2153, 0.0538], ["Ag", "8f", 0.2421, 0.2084, 0.662], ["P", "8f", 0.1088, 0.1779, 0.8567], ["S", "4e", 0, -0.0024, 0.25], ["S", "8f", 0.0047, 0.3654, 0.5993], ["S", "8f", 0.1731, 0.064, 0.4359], ["S", "8f", 0.2439, 0.1786, 0.1766]], "relaxed_in": "r²SCAN", "starting_structure": "a measured one from the Crystallography Open Database"}, "ground_state": {"method": "r²SCAN", "program": "our DFT code", "energy_above_hull_meV_per_atom": 0, "magnetic_order": "none"}, "notes_on_the_results": {"notes": ["VASP then ran HSE06 on three of the defect's structures and on the perfect cell, with the atoms held. Those are the states that were stable in r²SCAN or might become so, with any other spin that lay lowest in PBEsol but that neither of the two could hold, and the hybrid hasn't tested any other charge. The valence-band top is the perfect cell's highest level, moved by r²SCAN's step from its k-point to the true top, and the gap of 2.9 eV is HSE06's by our DFT code.", "As the Fermi level rises through the gap, the defect's charge goes from +1 to −1. (+1/−1) lies 1.81 eV above the valence-band top and 1.09 eV below the conduction-band bottom. It takes more than one electron at once (negative U), and there the charge 0 lies 0.24 eV higher.", "Counting from the valence-band top, the study from r²SCAN's energies, in the same gap, has (+1/−1) at 1.75 eV.", "At a charge of +1, it has 3 S at 2.41 to 2.80 Å and 1 Ag at 2.90 Å. At a charge of −1, it has 3 S at 2.44 to 2.80 Å and 2 Ag at 2.86 to 2.93 Å, and 2 S atoms have moved 0.6 to 0.8 Å off their sites.", "HSE06 often makes so wide a gap too narrow, by a few tenths of an eV or, in the widest, by over 2 eV, so levels may lie further from one edge or both than is given, and one just inside the true gap may be missed."], "on_the_method": {"known_error": "This sort of defect wasn't checked systematically, but donors' levels deeper than 0.1 eV were 0.3 eV from measured ones on average, and anion vacancies' 0.5 eV."}}, "run_times": {"this_property": ["Our DFT code, r²SCAN single point (26 atoms, 15 k-points): 15 s on 4 vCPUs (AMD EPYC).", "Our DFT code, HSE06 single point with band energies (26 atoms, 15 k-points, bands at 2 k-points): 4.5 min on 16 vCPUs (AMD EPYC).", "Our DFT code, r²SCAN single point with band energies (26 atoms, 36 k-points, bands at 4 k-points): 11 s on 16 vCPUs (AMD EPYC).", "Our DFT code, r²SCAN DFPT Γ-point phonons, permittivity and Born charges with their ground state (26 atoms, 32 k-points, further k-points of its own for the field's response): 2.5 min on 16 vCPUs (AMD EPYC).", "pydefect, finite-size charge corrections, 12 runs: 2 to 3 s each on 4 vCPUs, summing to 27 s.", "Its runs, timed or not, include those on the perfect crystal, and the semilocal search for the defect's structures."]}}